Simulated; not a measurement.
{"formula": "RbNa2RhH6", "space_group": "P-3m1", "property": "band gap", "method": {"name": "HSE06, without phonons or spin–orbit coupling, but for the values that name the coupling", "program": "dft", "known_error": "In our tests on 13 compounds of Ru, Rh or Os without moments, to which it gave under 2.3 eV, HSE06's gap was always wider than the measured one, by 0.35 eV on average."}, "notes": ["If this gap lies between the filled and the empty d levels of Rh, excitations within that shell can absorb light far below it."], "structure": {"cell": {"a": 5.302, "c": 6.966}, "sites": [["Rb", "1a", 0, 0, 0], ["Na", "2d", "1/3", "2/3", 0.4345], ["Rh", "1b", 0, 0, 0.5], ["H", "6i", 0.1447, 0.8553, 0.6434]], "relaxed_in": "r²SCAN", "starting_structure": "a calculated one from the Alexandria database"}, "values": {"band_gap_eV": 3.46, "gap_type": "direct", "valence_top_at": "Γ", "conduction_bottom_at": "Γ", "least_direct_gap_eV": 3.46, "band_gap_with_spin_orbit_eV": 3.36}, "ground_state": {"method": "r²SCAN", "program": "dft", "energy_above_hull_meV_per_atom": 41, "band_gap_eV": 2.73, "magnetic_order": "none"}, "notes_on_the_results": {"notes": ["The gap with spin–orbit coupling is HSE06's, less the 0.10 eV that the coupling takes from the gap in r²SCAN on this structure."]}, "run_times": {"this_property": ["HSE06 single point (10 atoms, 72 k-points): 8 s on 16 vCPUs (Intel Xeon).", "r²SCAN+SOC single point with band energies (10 atoms, 72 k-points, with a search for the band edges over many further k-points): 7 s on 16 vCPUs (Intel Xeon).", "Together these used 4.0 vCPU-minutes.", "Of these, the runs added for a study of the band edges with spin–orbit coupling (methods run: r²SCAN+SOC) used 1.9 vCPU-minutes.", "A calculation may also rest on runs that weren't added for it."]}}